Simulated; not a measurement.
{"formula": "CaHfNbIr2", "space_group": "I-4m2", "property": "Bader charges", "method": {"name": "r²SCAN, with Bader's analysis of the density", "program": "our DFT code", "known_error": "In our tests on over 100 crystals, our DFT code's and VASP's mean charges of an element differed by 0.01 e in the median, and by about 0.3 e at most, in perchlorates, where our DFT code's match a calculation with all the electrons."}, "notes": ["A Bader charge is not an oxidation state: in a salt it's usually smaller, and in an alloy it also counts how the atoms share the space.", "Our own script averages the atoms' charges, and gives any maximum of the density on a bond between two like atoms of a non-metal or metalloid to those atoms.", "Electrons between the atoms, as in an electride, count as an atom's unless the density has a maximum there.", "The values leave out spin–orbit coupling."], "values": {"mean_charges_e": {"Ca": 1.41, "Hf": 1.53, "Nb": 1.1, "Ir": -2.03}, "mean_basin_volumes_Å3": {"Ca": 14.1, "Hf": 15.0, "Nb": 16.6, "Ir": 30.2}}, "structure": {"cell": {"a": 4.463, "c": 10.661}, "sites": [["Ca", "2a", 0, 0, 0], ["Hf", "2c", 0, 0.5, 0.25], ["Nb", "2d", 0, 0.5, 0.75], ["Ir", "4e", 0, 0, 0.3797]], "relaxed_in": "r²SCAN", "starting_structure": "a calculated one from the Alexandria database"}, "ground_state": {"method": "r²SCAN", "program": "our DFT code", "energy_above_hull_meV_per_atom": 8, "magnetic_order": "none"}, "run_times": {"this_property": ["Our DFT code, r²SCAN single point with Bader charges (5 atoms, 864 k-points): 25 s on 4 vCPUs (AMD EPYC)."]}}